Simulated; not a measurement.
{"formula": "Na2CoTeO6", "space_group": "Cc", "property": "refractive index and optical absorption", "method": {"name": "r²SCAN+U by independent particles, moved to HSE06's gap, without excitons, local fields, phonons or spin–orbit coupling", "program": "dft", "known_error": "We have no test on magnets, and in our tests on 54 other crystals with direct gaps over 1.2 eV, it missed the refractive index measured below the gap by 3% on average."}, "notes": ["In a magnet one shift for all transitions is crude, and those within an ion's own shell, which colour many such crystals, are missing. If p, d or f levels of Te form a band edge, spin–orbit coupling mixes them, which can brighten a weak or forbidden transition, though not one that parity forbids, and can shrink the spread between polarisations.", "The onsets share the error of HSE06's gap. In our tests on 44 magnetic insulators of 3d metals, HSE06 missed the measured gap, mostly an edge of absorption, by 0.7 eV on average, and was usually too wide.", "The remaining notes are on the crystal's structure and ground state.", "The crystal's structure is within 0.1 Å of space group P-31c.", "In our tests on oxides, the gap in r²SCAN with a U missed measured ones by 0.5 eV on average, and was about as often too wide as too narrow.", "r²SCAN+U can choose the wrong magnetic order, or give one to a crystal that really has none.", "With a U, an order of the d orbitals can distort a crystal far more than it really does."], "caution": "The crystal's structure or ground state is in some doubt; see the notes after the results.", "structure": {"cell": {"a": 5.058, "b": 8.804, "c": 10.471, "beta": 90.42}, "sites": [["Na", "4a", 0, 0.1637, 0], ["Na", "4a", 0.0009, 0.1682, 0.4321], ["Co", "4a", 0.4949, 0.3305, 0.2161], ["Te", "4a", 0.4996, 0.0006, 0.716], ["O", "4a", 0.1168, 0.3321, 0.613], ["O", "4a", 0.1857, 0.0301, 0.613], ["O", "4a", 0.2, 0.3551, 0.1134], ["O", "4a", 0.3017, 0.142, 0.819], ["O", "4a", 0.314, 0.474, 0.3191], ["O", "4a", 0.3856, 0.1724, 0.3186]], "relaxed_in": "r²SCAN+U (U = 2.3 eV on Co)", "starting_structure": "a guess, made by putting other elements into another crystal's structure, and relaxing or resizing it with learned potentials"}, "values": {"refractive_index_at_long_wavelengths": 2.06, "electronic_permittivity": 4.23, "refractive_index_at_589_nm": 2.16, "refractive_index_at_589_nm_by_polarisation": {"at 4° from c": 2.0, "at 5° from b": 2.23, "nearly perpendicular to the bc plane": 2.26}, "birefringence_at_long_wavelengths": 0.2, "birefringence_at_589_nm": 0.257, "abbe_number": 12, "onset_of_direct_absorption_at_1_per_μm_eV": 3.23, "onset_above_band_gap_eV": 0.01, "onset_of_direct_absorption_at_10_per_μm_eV": 3.55, "direct_absorption_at_589_nm_per_μm": 0, "efficiency_of_an_ideal_solar_cell_0.5_μm_thick_by_direct_absorption_percent": 2.6}, "ground_state": {"method": "r²SCAN+U", "program": "dft", "energy_above_hull_meV_per_atom": 0, "magnetic_order": "antiferromagnetic", "kind_of_order_is_decided_in_this_method": false}, "notes_on_the_results": {"notes": ["Every transition is moved up by 1.25 eV, which makes the least direct gap 3.23 eV, as in HSE06. That is also its band gap, to within 0.02 eV.", "The transition across r²SCAN+U's least direct gap is weak: its Kane energy 2|p|²/m is 0.07 eV, as a mean over polarisations. That is summed over the 2 transitions within about 0.03 eV of the lowest. The first transition at that point whose mean Kane energy is 1 eV or more lies 2.91 eV higher.", "Some polarisation reaches 1 per μm at 3.23 eV, and at 3.31 eV all of them do, a spread of 0.08 eV. The first polarisation lies at 6° from b and the last along c, 87° apart.", "Up to 10 eV, the mean ε₂, smoothed by 0.1 eV, has peaks of 5.0 at 4.3 eV and 4.3 at 6.4 eV.", "The remaining notes are on the crystal's structure and ground state.", "The crystal's relaxation began in space group P-31c with 20 atoms in the primitive cell, and didn't keep that symmetry.", "The magnetic order is undecided, since the lowest states are too close to rank with confidence."]}, "run_times": {"this_property": ["HSE06 single point with band energies (40 atoms, 16 k-points, bands at 4 k-points, spin-polarised): 3.8 min on 32 vCPUs (Intel Xeon).", "r²SCAN+U single point with independent-particle optics (40 atoms, 90 k-points, 301 bands, k·p interpolation between the k-points, spin-polarised): 4.8 min on 16 vCPUs (AMD EPYC).", "r²SCAN+U single point with independent-particle optics (40 atoms, 90 k-points, 1 k-point for the optics, 74 empty bands, spin-polarised): 20 min on 16 vCPUs (Intel Xeon).", "Together these used 8.7 vCPU-hours."]}}